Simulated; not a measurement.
{"formula": "ZrTiSi4", "space_group": "Amm2", "property": "plasma frequency and Fermi velocity", "method": {"name": "r²SCAN", "program": "The DFT code and BoltzTraP2 26.3.1", "known_error": "In our tests on 28 metals, its plasma frequencies missed the measured ones by 13% in the median and were mostly too high, most of all in the magnets Fe and FeSn, at 1.7 and 2.6 times the measured."}, "notes": ["BoltzTraP2 interpolated the bands from 2531 irreducible k-points. The sums over the Fermi surface are at 300 K, without spin–orbit coupling. The plasma frequency is Drude's, unscreened. All electrons are taken to have one mean free path λ, which isn't calculated. Correlations that make electrons heavier are left out."], "values": {"plasma_frequency_eV": 2.82, "rms_fermi_velocity_1e5_m_per_s": 4.95, "resistivity_times_mean_free_path_1e-16_ohm_m2": 31.6, "lowest_plasma_frequency_eV": 1.99, "highest_plasma_frequency_eV": 3.41, "resistivity_times_mean_free_path_along_best_axis_1e-16_ohm_m2": 22.1, "resistivity_times_mean_free_path_along_worst_axis_1e-16_ohm_m2": 57.3}, "structure": {"cell": {"a": 3.612, "b": 3.604, "c": 14.27}, "sites": [["Zr", "2a", 0, 0, 0], ["Ti", "2b", 0.5, 0, 0.21], ["Si", "2a", 0, 0, 0.3495], ["Si", "2a", 0, 0, 0.6705], ["Si", "2b", 0.5, 0, 0.5615], ["Si", "2b", 0.5, 0, 0.8494]], "relaxed_in": "r²SCAN", "starting_structure": "a calculated one from the Open Quantum Materials Database"}, "ground_state": {"method": "r²SCAN", "program": "dft", "energy_above_hull_meV_per_atom": 11, "magnetic_order": "none"}, "notes_on_the_results": {"notes": ["The plasma frequency is 3.41 eV along a, 2.88 along b and 1.99 along c, with a root mean square of 2.82. On their own k-mesh, these sums have 0.19 states per eV and atom at the Fermi level.", "The resistivity times λ is 22.1 × 10⁻¹⁶ Ω m² along a, 31.0 along b and 57.3 along c, with a harmonic mean of 31.6."]}, "run_times": {"this_property": ["r²SCAN single point with band energies, 4 runs (6 atoms, 540 k-points): from 15 s (bands at 152 k-points) to 19 s (bands at 320 k-points) on 4 vCPUs (AMD EPYC), summing to 70 s.", "r²SCAN single point with band energies, 3 runs (6 atoms, 540 k-points): from 7 s (bands at 369 k-points) to 23 s (bands at 2,531 k-points) on 16 vCPUs (AMD EPYC), summing to 42 s.", "BoltzTraP2, band interpolation and Boltzmann transport, 4 runs (6 atoms, 4 bands): from 5 s (152 irreducible k-points) to 39 s (2,531 irreducible k-points) on 4 vCPUs (AMD EPYC), summing to 56 s.", "Together these used 20 vCPU-minutes."]}}